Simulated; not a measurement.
{"formula": "TaMo", "space_group": "P4/nmm", "property": "orbital make-up of the electronic states", "method": {"name": "r²SCAN, with Löwdin's projections of the states", "program": "our DFT code", "known_error": "In our tests on 61 crystals, our DFT code and VASP agreed within 0.05 eV on a centre and 1 point on a share nine times in ten, but another choice of orbitals often changes a share by 10 to 60% of itself, and typically moves a centre by 0.1 eV, or by 0.3 for an early metal's d and 0.7 for a metal's p."}, "notes": ["Our DFT code projects the states on free atoms' orbitals, made orthogonal by Löwdin's method, and our own script averages over energy, so counts and shares are approximate.", "A shell's centre is the mean energy of the middle 80% of its filled states, over all its element's atoms, and its marks are the means around their 10% and 90% points. Its count includes its share of the bonds, so a formally empty shell has one too.", "Energies are from the Fermi level, and states are counted down to −17 eV. A shell may have gaps between its marks, so its centre is a mean and needn't be a level. Weight in a distant band can pull a mark far out, and the centre too.", "Densities of states are of both spins, and are converged to about 5%, except beside narrow peaks and in dips. Those at the Fermi level are averaged over about 0.1 eV, so beside a steep edge they take in its tail.", "The rest of the states lies in shells that aren't named, such as most elements' outer s, or in no orbital, as between the atoms. Most metals' empty p shells aren't projected on, so their neighbours' counts and shares take in part of that weight.", "These states are calculated without spin–orbit coupling, which would split Ta 5d."], "structure": {"origin_choice": 2, "cell": {"a": 3.208, "c": 12.957}, "sites": [["Ta", "2c", 0.25, 0.25, 0.0687], ["Ta", "2c", 0.25, 0.25, 0.3134], ["Mo", "2c", 0.25, 0.25, 0.5573], ["Mo", "2c", 0.25, 0.25, 0.8096]], "relaxed_in": "r²SCAN", "starting_structure": "a calculated one from the Alexandria database"}, "values": {"filled_shells": {"Ta 5d": {"electrons_per_atom": 3.9, "centre_eV": -2.04, "lower_mark_eV": -4.0, "upper_mark_eV": -0.5}, "Mo 4d": {"electrons_per_atom": 5.3, "centre_eV": -2.13, "lower_mark_eV": -4.1, "upper_mark_eV": -0.6}}, "states_at_the_fermi_level_per_eV_per_atom": 0.65, "mean_states_per_eV_per_atom_in_ranges_from_the_fermi_level": {"−1.5 to 0 eV": 1.24, "−0.3 to 0 eV": 0.85, "0 to 0.3 eV": 0.51, "0 to 1.5 eV": 0.44}, "shares_at_the_fermi_level_percent": {"Mo 4d": 45, "Ta 5d": 37, "the rest": 18}, "states_at_the_fermi_level_per_eV_per_atom_of_its_element": {"Ta 5d": 0.49, "Mo 4d": 0.59}}, "ground_state": {"method": "r²SCAN", "program": "our DFT code", "energy_above_hull_meV_per_atom": 15, "magnetic_order": "none"}, "notes_on_the_results": {"notes": ["Within 1.5 eV of the Fermi level the density of states, per eV and atom and averaged over about 0.1 eV, is highest (1.70) at −0.80 eV. It stays above half of that from −2.53 to −0.12 eV, which reaches beyond those 1.5 eV. Within 1.5 eV of the Fermi level it is lowest (0.34) at +0.65 eV.", "The remaining notes are on the crystal's structure and ground state.", "The crystal lies 15 meV per atom above another structure of this formula, one from OQMD in space group Pm-3m."]}, "run_times": {"this_property": ["Our DFT code, r²SCAN single point with density of states (8 atoms, 363 k-points, 2,000-point k-mesh for the density of states): 44 s on 4 vCPUs (Intel Xeon)."]}}